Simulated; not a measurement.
{"step": "RhCl(PF3)2* + SiI3* → Rh(PF3)2* + SiClI3*", "face": "MnP-type RhSi(011)", "about": "Part of a network of reactions for the thermal atomic layer deposition of RhSi on itself. The slab was cut from the crystal at rev-vdW-DF2's lattice (a = 5.570, b = 3.107, c = 6.393 Å), and is 7.0 Å thick, with its lowest 50% of atoms held and Si outermost. In rev-vdW-DF2 it had the lowest surface energy of 38 endings of 9 low-index faces that aren't polar, each in its smallest cell, at chemical potentials midway between those of the film's equilibria with its two neighbouring solids. In rev-vdW-DF2's tests of this slab with Cl, CO and an adatom, a finer k-mesh than the energies' moved an energy of adsorption by up to 0.02 eV (1.2%), and more held layers by 0.05 eV (3.8%), where the percentages are of those energies' mean size. The film is taken to be this form of the crystal, though it may grow in another, or be amorphous.", "method": "Plane-wave PAW DFT in our DFT code. rev-vdW-DF2 made the structures and vibrations, from starts that learned potentials proposed, and r²SCAN+rVV10, optB88-vdW and RPBE are single points on those structures. optB88-vdW is close kin to rev-vdW-DF2, so their agreement shows little, and RPBE has no dispersion, so it binds large fragments too weakly. A star marks what is adsorbed. Each fragment is alone in its cell on a clean face, where a film that grows is crowded and rough. Energies are electronic, with no zero-point energy unless they say so. The slab is Rh48Si48, with its lowest 48 atoms held, in a cell of 1.58 nm² by 25 Å, with a dipole correction. Its k-mesh is 2×2 shifted for structures and 2×2 shifted for energies, which are extrapolated from a Gaussian smearing of 0.2 eV. Each energy had a search for lower electronic states. rev-vdW-DF2's also tested for a magnet, and the other methods have spin only where it found one. Wavenumbers are with the slab held still, so by the reduced mass the stretch of a bond to one of its atoms is too low, by up to about half where that atom is much the lighter. Reactants and products are each at their lowest found, and apart, from runs that aren't among those timed here. For a metal complex that any cycle doses, a whole silane, H2, O2, O3 and N2O, that is only among the forms in which it lands from the gas. Atoms count as bonded within 1.22 times the sum of their covalent radii plus 0.1 Å, and hollows of different stacking aren't told apart.", "search": "The learned potential PET-MAD began 18 scans and 40 guesses with the bonds half made, and refined the lowest, which it also tried at 24 other places. Another learned potential climbed from 32 copies of the lowest tops. DFT tried 4 of the lowest paths, and a lower one may exist. Moves between sites and conformers are taken to be faster than the step. One calculator jumped between all these structures, which is the likely cause of any warning on its trajectory's energy.", "known_errors": ["Against 15 barriers of small molecules on Ru, Rh, Ir and NiAl, derived from measurements (three are those of functionals that match molecular beams, one of them RPBE), the mean absolute error was 0.41 eV (46% of the mean size) in rev-vdW-DF2, 0.50 (55%) in r²SCAN+rVV10, 0.35 (39%) in optB88-vdW and 0.16 (18%) in RPBE. On average rev-vdW-DF2 put the 7 from the gas 0.56 eV (77%) too low, the 5 splittings on the surface 0.29 eV (31%) too low and the 3 recombinations 0.28 eV (22%) too high. In rev-vdW-DF2, 29 differences between them of over 0.2 eV (0.87 on average) were 58% off, and 86% had the right sign. So rev-vdW-DF2 missed our pass mark (0.2 eV and 25%, with differences under 50% off and 85% right in sign). RPBE met it. Trends between faces are barely tested. No measured case had a halogen, a precursor or a large ligand, or was on Mo or a silicide.", "In all 26 whole reactions that were checked against tabulated enthalpies (of metal halides, carbonyls and RuO₄), all four methods put the way from the gaseous precursor to the film too far uphill, by a mean 1.6 to 1.9 eV a molecule (47% to 57% of the mean size). Their spread doesn't show this error, and how it's shared among the steps is unknown.", "A random 162 steps were searched again on PET-MAD alone, about three times as hard and from another seed. In rev-vdW-DF2 its top was over 0.1 eV lower (about 14% of a typical barrier) in 24, and that much higher in 11. Only 10 of the lower ones were converged saddles that lead to the products, and those were at most 0.5 eV lower.", "As a test of the program alone, VASP made r²SCAN+rVV10 single points on the same structures for 1099 steps of smaller fragments without spin. Its barriers differed from our DFT code's by a mean 0.004 eV (0.6% of their mean size), and by at most 0.03."], "outcome": "The top is a saddle that was converged on DFT's forces, with a negative curvature along its mode. DFT relaxations from its two sides gave the structures before and after it. Those could stop at 0.05 eV/Å, so either may be a shelf and no true minimum.", "rates": {"about": "By transition-state theory, at kT/h over the highest in free energy of the top and the two sides, with no tunnelling, diffusion or count of equivalent paths. Where two fragments meet, a constant is per site, and is to be multiplied by both coverages. The adsorbate's atoms vibrate harmonically on a rigid slab, with imaginary modes and those under 50 cm⁻¹ raised to that, which understates the entropy of what is loosely bound.", "°C": [200, 300, 400], "backward": "In every method its free energy only falls, so it's at the theory's ceiling of kT/h, about 1e13 per s."}, "in_rev-vdW-DF2": {"apart": {"RhCl(PF3)2*": "Rh to 2 Rh and 2 Si; Cl to 1 Si", "Rh(PF3)2*": "Rh to 4 Rh and 2 Si", "SiClI3*": "I to 1 Rh (×2)"}, "along_the_path": {"before": {"eV_against_the_top_on_the_structures_mesh": -0.21, "parting_Rh1–Cl2_Å": 2.63, "forming_Cl2–Si12_Å": 3.94, "bonded": "Rh to 2 Rh and 2 Si; Cl to 1 Si; Si to 1 Si; I to 1 Rh (×2)"}, "top": {"eV_against_the_top_on_the_structures_mesh": 0.0, "parting_Rh1–Cl2_Å": 2.76, "forming_Cl2–Si12_Å": 2.61, "bonded": "Rh to 2 Rh and 2 Si; Cl to 1 Si; Si to 1 Si; I to 2 Rh (×2)"}, "after": {"eV_against_the_top_on_the_structures_mesh": -0.42, "parting_Rh1–Cl2_Å": 4.42, "forming_Cl2–Si12_Å": 2.08, "bonded": "Rh to 2 Rh and 2 Si; Si to 1 Si; I to 2 Rh; I to 1 Rh"}}, "at_the_top": {"bonds_to_the_slab_Å": {"Rh1–Si(s)": [2.3, 2.6], "Rh1–Rh(s)": [2.8, 2.83], "Cl2–Si(s)": [2.39], "Si12–Si(s)": [2.4], "I13–Rh(s)": [2.8, 2.84], "I14–Rh(s)": [2.98, 2.99]}, "own_bonds_Å": {"Rh1–Cl2": 2.76, "Rh1–P4": 2.21, "F3–P4": 1.58, "P4–F5": 1.58, "P4–F6": 1.58, "Rh1–P8": 2.2, "F7–P8": 1.59, "P8–F9": 1.58, "P8–F10": 1.58, "Cl2–Si12": 2.61, "I11–Si12": 2.49, "Si12–I13": 3.03, "Si12–I14": 2.59}, "bader_charge_e": -0.98, "bader_charges_e": {"Rh1": -0.4, "Cl2": -0.61, "F3": -0.8, "P4": 2.42, "F5": -0.8, "F6": -0.79, "F7": -0.81, "P8": 2.4, "F9": -0.79, "F10": -0.79, "I11": -0.36, "Si12": 0.76, "I13": -0.19, "I14": -0.21}, "work_function_eV": {"clean": 4.84, "with_it": 4.97}, "d_band_centre_of_the_bonded_atoms_when_clean_eV": -2.06, "largest_move_of_a_slab_atom_Å": 0.2, "wavenumbers_cm-1": "107i 15 21 29 32 33 36 38 47 53 55 64 73 74 79 95 96 104 115 131 145 166 172 189 190 217 259 271 297 336 339 350 355 380 475 488 779 793 808 814 823 827", "structure_Å": "Rh1 0.00 0.00 1.76; Cl2 0.84 2.53 2.48; F3 -2.94 -0.89 2.91; P4 -1.83 0.23 2.97; F5 -2.78 1.49 2.83; F6 -1.68 0.29 4.55; F7 2.45 -2.18 2.49; P8 1.25 -1.29 3.03; F9 0.51 -2.45 3.82; F10 2.01 -0.64 4.25; I11 3.11 4.36 4.74; Si12 3.20 3.66 2.35; I13 5.94 4.86 1.87; I14 4.26 1.33 1.93; Rh(s) 1.19 -0.23 -0.79; Rh(s) -1.40 0.76 -0.55; Si(s) -0.72 -1.48 0.16; Si(s) 0.61 1.97 0.17; Si(s) 2.98 4.54 0.13; Rh(s) 5.05 5.73 -0.64; Rh(s) 7.09 3.76 -0.48; Rh(s) 5.56 1.16 -0.75; Rh(s) 2.91 2.19 -0.60"}}, "notes": ["SiI3* has no energy, as it relaxed to SiI2* + I*.", "SiClI3* is taken as it lands from the gas, with no full bond from its Si to the slab. A form with one may be much lower, and may be the one in which it lands on another face.", "Past the top further bonds part, to give Rh(SiClI2)(PF3)2* + I*, so the path doesn't end at the equation's products, and any backward rate follows only from detailed balance."], "run_times": ["a search for a fragment's poses with the learned potential PET-MAD (106 atoms): 1,248 s on 16 vCPUs (AMD EPYC).", "a search for a step's saddles with the learned potential PET-MAD (110 atoms): 3,778 s on 16 vCPUs (AMD EPYC).", "rev-vdW-DF2 search for a saddle and its ends in our DFT code, with the learned potential PET-MAD choosing the steps, 2 runs (110 atoms): 2,235 to 2,542 s each on 16 vCPUs (AMD EPYC, Intel Xeon).", "rev-vdW-DF2 relaxation of a slab in our DFT code (96 atoms): 34 s on 16 vCPUs (AMD EPYC).", "rev-vdW-DF2 single point on a slab in our DFT code, with a search for lower electronic states, 3 runs (96 to 110 atoms): 30 to 607 s each on 16 vCPUs (AMD EPYC, Intel Xeon).", "r²SCAN+rVV10 single point on a slab in our DFT code, with a search for lower electronic states, 2 runs (96 to 110 atoms): 138 to 193 s each on 16 vCPUs (AMD EPYC).", "optB88-vdW single point on a slab in our DFT code, with a search for lower electronic states, 2 runs (96 to 110 atoms): 26 to 45 s each on 16 vCPUs (AMD EPYC).", "RPBE single point on a slab in our DFT code, with a search for lower electronic states, 2 runs (96 to 110 atoms): 19 to 37 s each on 16 vCPUs (AMD EPYC).", "searches for saddles and their ends with a learned potential, and not DFT (110 atoms): 22 s on one shared H100.", "rev-vdW-DF2 force constants of an adsorbate by finite differences in our DFT code, 3 runs (110 atoms): 755 to 1,199 s each on 16 vCPUs (AMD EPYC, Intel Xeon)."]}